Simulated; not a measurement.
{"formula": "BaPd2P2", "space_group": "P4/mmm", "property": "shifts of the vibrations at Γ with pressure", "method": {"name": "harmonic modes at Γ, from force constants by perturbation theory in r²SCAN, in cells with 2% less and more volume, with the shape and atoms relaxed", "program": "The DFT code, with our own scripts for the modes and their slopes", "known_error": "In our only test on a metal, Sb, the slope was nearly twice the measured one, while in 14 insulators without moments, half of 62 measured slopes, all under 10 cm⁻¹ per GPa, were met within 0.4."}, "notes": ["A Grüneisen parameter is −d ln ν/d ln V, and a slope is that times the frequency over the bulk modulus, both at zero pressure and 0 K.", "In our tests, two codes' Grüneisen parameters differed by up to 0.15 for lines above 170 cm⁻¹, and mostly by up to 0.4 for those from 90 to 150, and none under 90 was compared. For a line near 90 cm⁻¹ that pressure softens fast, they were −5.9 and −4.4.", "In our tests on 20 non-magnetic metals in r²SCAN, 1.5 times the k-points along each axis changed the highest line's Grüneisen parameter by 3% or less in 18, and by 10 and 14% in the other two.", "The k-points can move a metal's low modes far: in our tests a denser mesh raised one by half in one metal, and made a large imaginary one real in another."], "caution": "Some of these results are doubtful; see the notes after them.", "values": {"highest_mode_slope_cm-1_per_GPa": -1.3, "highest_mode_gruneisen_parameter": -0.24, "least_gruneisen_parameter_of_modes_from_50_cm-1": -0.24, "modes": [{"frequency_cm-1": 83, "symmetry": "Eu", "allowed_in": "infrared", "gruneisen_parameter": 3.0, "slope_cm-1_per_GPa": 3.7, "kinetic_energy_and_motion": "Ba 65%, Pd 32%"}, {"frequency_cm-1": 87, "symmetry": "Eu", "allowed_in": "infrared", "gruneisen_parameter": 2.6, "slope_cm-1_per_GPa": 3.4, "kinetic_energy_and_motion": "Pd 79%, P 20%"}, {"frequency_cm-1": 88, "symmetry": "B2u", "allowed_in": "neither Raman nor infrared", "gruneisen_parameter": 1.8, "slope_cm-1_per_GPa": 2.4, "kinetic_energy_and_motion": "Pd 100%"}, {"frequency_cm-1": 98, "symmetry": "A2u", "allowed_in": "infrared", "gruneisen_parameter": 3.3, "slope_cm-1_per_GPa": 4.9, "kinetic_energy_and_motion": "Ba 66%, Pd 21%"}, {"frequency_cm-1": 149, "symmetry": "A2u", "allowed_in": "infrared", "gruneisen_parameter": 2.6, "slope_cm-1_per_GPa": 5.8, "kinetic_energy_and_motion": "P 72%, Pd 27%; stretches Pd–P"}, {"frequency_cm-1": 257, "symmetry": "Eg", "allowed_in": "Raman", "gruneisen_parameter": 1.12, "slope_cm-1_per_GPa": 4.3, "kinetic_energy_and_motion": "P 100%; stretches Pd–P"}, {"frequency_cm-1": 288, "symmetry": "Eu", "allowed_in": "infrared", "gruneisen_parameter": 1.29, "slope_cm-1_per_GPa": 5.6, "kinetic_energy_and_motion": "P 62%, Pd 37%; stretches Pd–P"}, {"frequency_cm-1": 353, "symmetry": "A1g", "allowed_in": "Raman", "gruneisen_parameter": -0.24, "slope_cm-1_per_GPa": -1.3, "kinetic_energy_and_motion": "P 100%; stretches P–P and Pd–P"}], "bulk_modulus_GPa": 66, "percent_change_of_axes_for_1_percent_of_volume": {"a": 0.26, "c": 0.49}}, "structure": {"cell": {"a": 4.277, "c": 5.727}, "sites": [["Ba", "1a", 0, 0, 0], ["Pd", "2e", 0, 0.5, 0.5], ["P", "2h", 0.5, 0.5, 0.2931]], "relaxed_in": "r²SCAN", "starting_structure": "a calculated one from the Materials Project"}, "ground_state": {"method": "r²SCAN", "program": "dft", "energy_above_hull_meV_per_atom": 0, "magnetic_order": "none"}, "notes_on_the_results": {"notes": ["If it's really a metal, free electrons largely hide the infrared lines.", "A separate calculation of its harmonic spectrum, by frozen waves, found no imaginary mode at its own wavevectors.", "The remaining notes are on the crystal's structure and ground state.", "Learned potentials relaxed some other structures of this formula and put them higher, and DFT didn't calculate them, so one may still be lower."]}, "run_times": {"this_property": ["r²SCAN relaxation in a fixed cell, 5 runs (5 atoms, 768 k-points): from 14 s (2 steps) to 21 s (3 steps) on 4 vCPUs (AMD EPYC), summing to 86 s.", "r²SCAN DFPT Γ-point phonons with their ground state, 3 runs (5 atoms, 768 k-points): 1.7 to 2.1 min each on 16 vCPUs (AMD EPYC), summing to 5.7 min.", "Together these used 97 vCPU-minutes."]}}